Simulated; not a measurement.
{"formula": "Si3N4", "space_group": "Fd-3m", "property": "point defect", "of": {"defect": "N on Si's site", "site": ["Si", "8a", 0.125, 0.125, 0.125]}, "method": {"name": "HSE06 supercell at one k-point, with the atoms held where r²SCAN left them after a search in PBEsol, and corrected for its size", "program": "VASP 6.6.1, with our DFT code for the band gap and the permittivities, and pydefect 0.10.1 for the correction"}, "notes": ["Only the nearest neighbours are listed, so longer bonds may be left out.", "The remaining notes are on the crystal's structure and ground state.", "The gap in r²SCAN is typically 20 to 30% too narrow, by our tests."], "caution": "Some of these results are doubtful; see the notes after them.", "structure": {"origin_choice": 2, "cell": {"a": 7.73}, "sites": [["Si", "8a", 0.125, 0.125, 0.125], ["Si", "16d", 0.5, 0.5, 0.5], ["N", "32e", 0.2574, 0.2574, 0.2574]], "relaxed_in": "r²SCAN", "starting_structure": "a calculated one from the Open Quantum Materials Database"}, "values": {"host_band_gap_eV": 4.75, "stable_charges": [1, 0, -1, -2], "further_charges_may_be_stable": true, "transition_levels": [{"charges": "+1/0", "above_valence_band_eV": 1.79, "below_conduction_band_eV": 2.97}, {"charges": "0/-1", "above_valence_band_eV": 2.25, "below_conduction_band_eV": 2.5}, {"charges": "-1/-2", "above_valence_band_eV": 3.53, "below_conduction_band_eV": 1.22}]}, "ground_state": {"method": "r²SCAN", "program": "our DFT code", "energy_above_hull_meV_per_atom": 161, "magnetic_order": "none"}, "notes_on_the_results": {"notes": ["Charges from +1 to −3 were calculated, in a supercell of 84 atoms whose images lie 9.5 Å apart. There, at one mean-value k-point, away from Γ, VASP relaxed 19 defect structures with PBEsol, and then, with r²SCAN, the best at each charge that the defect held. A relaxation stops, often at its first step in the second functional, once it is predicted to gain under 4 meV more in the first or 8 meV in the second, and that gain is counted. One that runs out of steps may have up to 50 meV left. The size correction (after Kumagai and Oba) uses a static permittivity of 12.0. Of two sites it is on the one that is lowest at a charge of +1, by 0.41 eV in PBEsol. Its other charges were started only there, and on another site its levels may differ.", "VASP then ran HSE06 on five of the defect's structures and on the perfect cell, with the atoms held. Those are the states that were stable in r²SCAN or might become so, and the hybrid hasn't tested any other charge. The valence-band top is the perfect cell's highest level, moved by r²SCAN's step from its k-point to the true top, and the gap of 4.8 eV is HSE06's by our DFT code.", "As the Fermi level rises through the gap, the defect's charge seems to go from +1 to 0, then −1, then −2. (+1/0) lies 1.79 eV above the valence-band top and 2.97 eV below the conduction-band bottom. (0/−1) lies 2.25 eV above the valence-band top and 2.50 eV below the conduction-band bottom. (−1/−2) lies 3.53 eV above the valence-band top and 1.22 eV below the conduction-band bottom.", "Counting from the valence-band top, the study from r²SCAN's energies, in the same gap, has (+1/0) at 2.01 eV; (0/−1) at 2.45 eV; (−1/−2) at 3.51 eV; (−2/−3) at 4.67 eV.", "At a charge of +1, it has 3 N at 1.43 Å, where Si had 4 N at 1.77 Å (of which 1 N is now 2.38 Å away), and lies 0.5 Å off the site. At a charge of 0, with one unpaired electron and 78% of the atoms' spin on two N, it has 3 N at 1.52 Å, where Si had 4 N at 1.77 Å (of which 1 N is now 2.36 Å away), and lies 0.4 Å off the site. At a charge of −1, it has 3 N at 1.56 Å, where Si had 4 N at 1.77 Å (of which 1 N is now 2.89 Å away), and lies 0.9 Å off the site. At a charge of −2, with one unpaired electron and 82% of the atoms' spin on two N, it has 2 N at 1.51 Å, where Si had 4 N at 1.77 Å (of which 2 N are now 2.14 to 2.90 Å away), and lies 1.0 Å off the site.", "At a charge of +1, HSE06 leaves a force of 1.1 eV/Å, net of any in the perfect cell, on an atom, so that state might gain up to some tenths of an eV by relaxing.", "The study in r²SCAN has these doubts, which the hybrid hasn't tested. A separate search, for the crystal's doping limits, found this defect lower, with a formation energy at the valence-band top of 7.31 eV at a charge of +3, 6.76 eV at +2, 11.79 eV at −1, 15.73 eV at −2, 20.13 eV at −3, 24.37 eV at −4 and 28.79 eV at −5, though perhaps on another site. So a stable charge or a level may be missing or wrong here.", "HSE06 often makes so wide a gap too narrow, by a few tenths of an eV or, in the widest, by over 2 eV, so levels may lie further from one edge or both than is given, and one just inside the true gap may be missed.", "The remaining notes are on the crystal's structure and ground state.", "The crystal lies 161 meV per atom above another structure of this formula, a measured one (COD 2102550) in space group P6_3/m."], "on_the_method": {"known_error": "This sort of defect wasn't checked systematically, but donors' levels deeper than 0.1 eV were 0.3 eV from measured ones on average, and anion vacancies' 0.5 eV."}}, "run_times": {"this_property": ["Our DFT code, r²SCAN single point (14 atoms, 5×5×5 k-mesh): 6 s on 4 vCPUs (AMD EPYC).", "Our DFT code, HSE06 single point with band energies (14 atoms, 4×4×4 k-mesh, bands at 1 k-point): 15 s on 16 vCPUs (AMD EPYC).", "Our DFT code, r²SCAN single point with band energies (14 atoms, 6×6×6 k-mesh, bands at 4 k-points): 5 s on 4 vCPUs (AMD EPYC).", "Our DFT code, r²SCAN DFPT Γ-point phonons, permittivity and Born charges with their ground state (14 atoms, 5×5×5 k-mesh, further k-points of its own for the field's response): 12 s on 16 vCPUs (AMD EPYC).", "pydefect, finite-size charge corrections, 23 runs: 2 to 3 s each on 4 vCPUs, summing to 54 s.", "Its runs, timed or not, include those on the perfect crystal, and the semilocal search for the defect's structures."]}}